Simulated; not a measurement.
{"formula": "ZnS", "space_group": "P6_3mc", "property": "point defect", "of": {"defect": "Zn on S's site"}, "method": {"name": "r²SCAN supercell at one k-point, searched from several starting structures in PBEsol, corrected for its size, and set against HSE06's band edges, with the energies of the states that are stable or nearly so from a larger supercell of 96 atoms", "program": "VASP 6.6.1, with our DFT code for the band edges and the permittivity, and pydefect 0.10.1 for the correction", "known_error": "This sort of defect wasn't checked systematically, but donors' levels deeper than 0.1 eV were 0.4 eV from measured ones on average, and anion vacancies' 0.6 eV; formation energies were 0.5 eV off for Schottky and Frenkel pairs, nearly all in halides, and a like calculation of neutral oxygen vacancies was 0.8 eV off; those tests had no larger supercell."}, "notes": ["Charges from +2 to −4 were calculated, in a supercell of 48 atoms whose images lie 9.8 Å apart. There, at one mean-value k-point, away from Γ, VASP relaxed 32 defect structures with PBEsol, and then, with r²SCAN, the best at each charge that the defect held. A relaxation stops, often at its first step in the second functional, once it is predicted to gain under 4 meV more in the first or 8 meV in the second, and that gain is counted. One that runs out of steps may have up to 50 meV left. The size correction (after Kumagai and Oba) uses a static permittivity of 8.2 to 8.8 by axis.", "The remaining notes are on the crystal's structure and ground state.", "The gap in r²SCAN is typically 20 to 30% too narrow, by our tests."], "caution": "Some of these results are doubtful; see the notes after them.", "structure": {"cell": {"a": 3.806, "c": 6.245}, "sites": [["Zn", "2b", "1/3", "2/3", 0], ["S", "2b", "1/3", "2/3", 0.3743]], "relaxed_in": "r²SCAN", "starting_structure": "a measured one from the Crystallography Open Database"}, "values": {"host_band_gap_eV": 3.44, "stable_charges": [2, 1, 0, -1], "transition_levels": [{"charges": "+2/+1", "above_valence_band_eV": 1.79, "below_conduction_band_eV": 1.65}, {"charges": "+1/0", "above_valence_band_eV": 1.96, "below_conduction_band_eV": 1.48}, {"charges": "0/-1", "above_valence_band_eV": 2.72, "below_conduction_band_eV": 0.72}], "formation_energy_with_fermi_level_at_valence_band_top_eV": {"+2": -0.44, "+1": 1.35, "0": 3.31, "-1": 6.03, "-2": 9.54, "-3": 13.22}, "formation_energy_with_fermi_level_in_mid_gap_eV": 3.0, "growth_for_these_energies": {"favours_the_defect": "most", "chemical_potentials_from_elements_at_0_K_eV": {"Zn": 0.0, "S": -1.96}, "in_equilibrium_with": ["elemental Zn"]}, "opposite_growth": {"chemical_potentials_from_elements_at_0_K_eV": {"Zn": -1.96, "S": 0.0}, "in_equilibrium_with": ["elemental S"], "adds_to_formation_energy_eV": 3.92}, "unpaired_electrons": {"+2": 0, "+1": 1, "0": 0, "-1": 1}, "capture_of_a_carrier": {"charge_before": 1, "captures": "hole", "zero_phonon_line_eV": 1.79, "relaxation_energy_eV": 0.55, "mean_phonon_energy_meV": 22, "huang_rhys_factor": 25.0, "classical_barrier_to_nonradiative_capture_eV": 0.7, "emission_peak_if_radiative_eV": 1.24, "emission_width_at_300_K_eV": 0.41}}, "ground_state": {"method": "r²SCAN", "program": "our DFT code", "energy_above_hull_meV_per_atom": 0, "magnetic_order": "none"}, "notes_on_the_results": {"notes": ["Aligned by the mean electrostatic potential, HSE06's valence-band top lies 0.46 eV below r²SCAN's, and its conduction-band bottom 0.20 eV above r²SCAN's, whose gap is 2.78 eV with the supercell's settings. Unless it is said below, a deep level stays put while those edges move, so its depth changes by that edge's shift.", "With r²SCAN, VASP also relaxed the states that are stable or nearly so in a larger supercell, of 96 atoms whose images lie 12.5 Å apart, and corrected them likewise. That changed their energies by +0.03 eV at +2, +0.09 eV at +1, +0.02 eV at 0, +0.07 eV at −1 and +0.19 eV at −2. The results include those changes, while the structures, the relaxation that follows a capture and any other state's energy are the first cell's. Counting from the valence-band top, the first cell alone gave (+2/+1) at 1.73 eV; (+1/0) at 2.03 eV; (0/−1) at 2.67 eV; (−1/−2) at 3.39 eV.", "At a charge of −1, with one unpaired electron and 66% of the atoms' spin on three Zn, it has 4 Zn at 2.33 to 2.45 Å, where S had 4 Zn at 2.33 Å, and lies 0.3 Å off the site. At a charge of 0, it has 4 Zn at 2.41 to 2.45 Å, where S had 4 Zn at 2.33 Å. At a charge of +1, with one unpaired electron and 63% of the atoms' spin on three Zn, it has 4 Zn at 2.48 to 2.69 Å, where S had 4 Zn at 2.33 Å. At a charge of +2, it has 4 Zn at 2.72 to 2.83 Å, where S had 4 Zn at 2.33 Å.", "At a charge of −2 it or the atoms near it can rearrange, but the best such structure that was found misses being stable by 0.08 eV where it comes nearest: it has 4 Zn at 2.24 to 2.36 Å, where S had 4 Zn at 2.33 Å, and lies 0.5 Å off the site, and one Zn atom has moved 0.9 Å off its site.", "At a charge of +1 the defect can capture a hole from the valence-band top, which frees 1.79 eV. The atoms then move, by 4.3 amu^½ Å in mass-weighted distance, and give 0.55 eV to phonons, so the emission peaks at 1.24 eV. Of that relaxation, 0.13 eV is the correction for the cell's size, mostly for the ions' polarisation beyond it. The motion and its forces are only those within the cell. By the forces that set off that motion, the phonons' mean energy is 22 meV, and so the Huang–Rhys factor is 25. That makes the band 0.26 eV wide at half its height in the cold, and 0.41 eV at 300 K. The two states' parabolas cross 0.70 eV up, which is the classical barrier to capture without light. Any error in HSE06's gap passes into these energies. Stiff modes rule the phonons' mean energy, so the Huang–Rhys factor is a lower bound. In our tests in GaN, this method's emission peaks were 0.15 to 0.9 eV too low.", "With the Fermi level at the valence-band top, the formation energy is 17.64 eV at a charge of −4. By these runs that charge is never stable, and in a larger cell the defect may not keep it.", "With the Fermi level less than 0.22 eV above the valence-band top its energy is below zero, so it would form until it had pushed the Fermi level back.", "The size correction reaches 2.1 eV in the first supercell, so the energy at a charge of −3 is less sure. The charge +1 is stable by only 0.09 eV, which is within this method's error, so it may not be stable at all. Only the nearest neighbours are listed, so longer bonds may be left out. HSE06 often makes so wide a gap too narrow, by a few tenths of an eV or, in the widest, by over 2 eV, so levels may lie further from one edge or both than is given, and one just inside the true gap may be missed. The edges' error also passes into the formation energies of charged states, and of those with a shallow or localised carrier.", "Another form of this crystal is 3 meV per atom lower, so this one may be unstable to a distortion that this supercell can't hold."]}, "run_times": {"this_property": ["Our DFT code, r²SCAN single point (4 atoms, 144 k-points): 4 s on 4 vCPUs (Intel Xeon 6975P-C).", "Our DFT code, HSE06 single point (4 atoms, 144 k-points): 5 s on 16 vCPUs (AMD EPYC).", "Our DFT code, r²SCAN single point with band energies (4 atoms, 320 k-points, bands at 4 k-points): 2 s on 4 vCPUs (AMD EPYC 9R45).", "Our DFT code, r²SCAN DFPT Γ-point phonons, permittivity and Born charges with their ground state (4 atoms, 245 k-points, further k-points of its own for the field's response): 39 s on 4 vCPUs (Intel Xeon Platinum 8488C).", "pydefect, finite-size charge corrections, 38 runs: 2 to 3 s each on 4 vCPUs (AMD EPYC), summing to 92 s.", "Its runs, timed or not, include those on the perfect crystal, and any on an element, but not those behind its hull of competing phases."]}}